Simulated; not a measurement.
{"film": "amorphous InGaZnO₄ of low density (5.24 g/cm³)", "defect": "an oxygen vacancy", "series": "Oxygen vacancies in amorphous InGaZnO₄ of low density (5.24 g/cm³), from site to site", "method": "Plane-wave PAW DFT in our DFT code, at the one k-point (¼, ¼, ¼) and at the film's own fixed lattice. r²SCAN found the structures, with the middle of a smooth cutoff at 330 eV in the searches and then at 540 eV. HSE06, DD-PBE0 and HISS are single points at those structures, at 510 eV. DD-PBE0 has 1/ε∞ = 0.307 of exact exchange, by the film's calculated ε∞, and HISS is a double range-separated hybrid. An even number of electrons was relaxed without spin, and then tested for a lower magnetic state in r²SCAN, but in the hybrids only at saddles with a narrow gap. \"HSE06, relaxed\" is no single point, but has each structure converged again in HSE06. At each charge DFT relaxed starting structures about the site, and for a full shell that stayed there a learned potential proposed more. The lowest form at the site was taken, which needn't be the lowest in the cell. Where hops were searched, it then settled, step by step, into any lower minimum that it reaches with its electrons kept, either over less than 0.2 eV or, if that minimum is no hop away, by a way no higher than its lowest hop. Values are for the settled form unless they say otherwise. A vacancy lies at that O site of the perfect film which is left over when all O are matched to those by the least movement, so it can move while trapped electrons stay on some of the same metals. An ionised one often settles at another site, and its main level then includes that move. Annealing, which wasn't done, would let an ionised one find lower sites and the glass close up further about it, and so raise its levels. A formation energy has the Fermi level at the conduction edge, counts O from ½O₂ and H from ½H₂ at rest, and has Kumagai and Oba's correction for a charge's images. A level (q/q′) is the Fermi level at which those charges tie. Levels are counted from the same method's conduction edge in the perfect cell, with its atoms at rest, so a negative one is in the gap and a positive one in the band. That edge is at Γ, from a 2×2×2 mesh. Electrons that spread over more than a quarter of the atoms are the band's, and give no value. Atoms' shares and charges, lengths and harmonic wavenumbers are r²SCAN's. A free energy adds the ideal gas and three modes for each atom that comes or goes, and no other change in the film's vibrations or edges. To see whether the glass itself had relaxed, each full shell's form was undone, with any missing O put back in the best of up to 25 holes. A form one hop away wasn't, and may include such a gain. It's the end of one of the lowest few hops, and others may end lower. In, Ga and Zn count as bonded to O within 2.65, 2.35 and 2.5 Å, and to H within 2.45, 2.2 and 2.25. A bond to O is broken or made if it passes that by 0.15 Å on both sides. Coordinates are in Å from the O, the vacant site, the H or the middle of two H.", "film's_making": "The film is modelled by 8 cubic, periodic and stoichiometric cells of 168 atoms, with no surface and no hydrogen of their own. A learned potential cooled each from a melt, at 10 K/ps from 1,900 to 700 K, in a swollen box that it then released, which left it less dense, with wider voids. r²SCAN relaxed the cells to zero pressure, though a cube keeps a shear stress of about 1 GPa, and aged them: it put a vacancy (neutral, and +2) or a proton at each O, or a hydride beside each metal atom, relaxed, undid that and relaxed again, and kept any form that was over 0.04 eV lower with no O–O or metal–metal bond. A wider search can still find lower ones. A sputtered or ALD film isn't made so, and its structure may differ.", "known_errors": "At 34 sites r²SCAN's search was repeated with twice the effort and another seed. Of their 60 forms, 49 kept their energy within 0.05 eV. Seven came out lower, by up to 0.4 eV (about 30% of r²SCAN's gap), and four higher, by up to 0.75. Forms in five compositions were relaxed again in cells eight times as large, in r²SCAN at the lower cutoff and with no new search. Some bare vacancies then gave their electrons to the band, and fell by 0.4 to 1.5 eV (30% of r²SCAN's gap or more), so the small cell can hold forms that a film wouldn't. They were all three neutral ones whose filled level lay within 0.3 eV of the conduction edge, three of 13 from there to 0.7, and seven of nine at +1 within 0.6, but none of 13 deeper forms. With electrons kept at the defect, 39 levels moved by 0.05 eV (root mean square; 4% of that gap), and 81 formation energies by 0.06, but 20 others, in which more than five atoms move over 0.5 Å, by 0.18 (15%). At the same structures, 16 r²SCAN levels differed in VASP by 0.04 eV, and 40 formation energies by 0.07 (root mean squares; 3 and 5% of the gap). From each method's conduction edge, 29 levels lay on average 0.57 eV higher in r²SCAN than in the RPA with G₀W₀'s edge, and 0.40 higher in HSE06 (19 and 14% of G₀W₀'s gap). DD-PBE0's and HISS's differed from the RPA's by 2 and 5% of it (root mean squares), though their gaps are 17% wider. Where the ionised vacancy barely stays at its site, how far it settles depends on the search. ", "lab_check": "We found no measured thermodynamic level or formation energy of this defect in an amorphous film, so those and their trends with composition are unchecked. In crystalline ZnO, each method makes the vacancy deep, with no stable +1 charge, as is observed. Its filled level's depth there was 32% (1.0 eV) less than its absorption peak's energy in HSE06, which misses our bar of 0.8 eV, and 9 to 11% less in DD-PBE0 and HISS. With no bar set, 53 neutral vacancies' filled levels in amorphous InGaZnO₄ were compared with the mean optical depths of states in two sorts of transistor, which were put down to vacancies only by comparison with DFT. On average HSE06's were 17 and 31% too shallow, DD-PBE0's 36 and 13% too deep, and HISS's within 15%. HSE06's gap of amorphous InGaZnO₄ is 21% under measured ones, and DD-PBE0's and HISS's are 8 to 9% over.", "cell": {"atoms": "In24 Ga24 Zn24 O96", "side_Å": 13.43, "film's_density_g/cm³": 5.24}, "site": "cell 1, site 167 (InGaZn), an O that was chosen at random, apart from its cell's others", "that_O_in_the_perfect_film": {"its_metals_(and_how_many_O_each_has)": "Ga at 1.91 Å (4 O), Zn at 1.95 Å (4 O), In at 2.17 Å (5 O)", "Bader_charge_e": -1.29, "electron's_potential_energy_over_the_mean_at_O_eV": -0.35, "atoms_within_3.5_Å_xyz": "O 0.00 0.00 0.00; Ga -0.48 1.74 0.61; Zn 1.41 -0.74 1.14; In -1.55 -1.00 -1.14; O -1.27 2.18 -1.01; Zn -1.57 -0.66 2.18; O -1.67 1.29 1.91; O 1.66 0.91 2.28; O -2.31 -1.92 0.73; In 0.11 1.79 -2.56; O -0.95 -0.09 -2.98; O 0.14 -1.28 2.87; O 2.68 -2.06 0.63; O 0.44 3.31 1.04"}, "cell's_gap_eV": {"r²SCAN": 1.5, "HSE06": 2.66, "DD-PBE0": 3.92, "HISS": 3.55, "HSE06, relaxed": 2.73}, "calculated_static_permittivity_in_the_correction": 10.0, "charges": [{"charge": "+2", "starting_structures": "26, of which 4 went to another place or bonding", "film's_change": {"furthest_move": "Zn by 1.00 Å", "move_over_0.5_Å": "2 Zn, 1 Ga and 1 O", "bonds_broken": "1 Zn–O", "bonds_made": "1 Ga–O and 1 Zn–O"}, "atoms_within_3.5_Å_xyz": "O -1.25 1.82 -1.01; In -1.86 -1.08 -1.35; Zn -1.45 -0.58 2.16; O -1.57 1.35 1.91; Ga -1.02 2.57 0.66; O -2.21 -1.74 0.62; Zn 2.07 -1.00 1.85; O -0.98 -0.16 -2.95; In 0.14 1.75 -2.59; O 0.21 -1.25 2.92; O 1.87 0.83 2.47; O 1.18 -2.40 -2.13", "formation_energy_eV": {"r²SCAN": 4.44, "HSE06": 4.71, "DD-PBE0": 5.79, "HISS": 5.7, "HSE06, relaxed": 4.76}, "of_which_the_images'_correction_in_r²SCAN_eV": 0.44, "a_lower_form_one_hop_away": {"hop": "the vacancy moves", "barrier_in_r²SCAN_eV": 0.91, "formation_energy_eV": {"r²SCAN": 3.94, "HSE06": 4.19, "DD-PBE0": 5.23, "HISS": 5.05, "HSE06, relaxed": 4.26}}}, {"charge": "+1", "starting_structures": "7, of which 2 gave electrons to the conduction band", "trapped_electrons": {"of_the_highest_filled_level": "In with 4 O has 32% (and gains 0.43 e)"}, "film's_change": {"furthest_move": "Ga by 1.02 Å", "move_over_0.5_Å": "1 Ga, 1 Zn and 1 O", "bonds_broken": "1 Zn–O", "bonds_made": "1 Ga–O"}, "trapped_electrons'_Kohn–Sham_level_eV": {"r²SCAN": -0.36, "HSE06": -0.76, "DD-PBE0": -1.77, "HISS": -1.14, "HSE06, relaxed": -1.1}, "formation_energy_eV": {"r²SCAN": 4.41, "HSE06": 4.46, "DD-PBE0": 5.04, "HISS": 5.13, "HSE06, relaxed": 4.48}, "of_which_the_images'_correction_in_r²SCAN_eV": 0.1}, {"charge": "0", "starting_structures": "38", "trapped_electrons": {"of_the_highest_filled_level": "Zn with 2 O has 22% (and gains 0.47 e), Ga with 3 O has 21% (and gains 0.66 e)", "closest_of_those_metals": "Zn–Ga at 2.51 Å, against 3.16 in the perfect film"}, "film's_change": {"furthest_move": "O by 1.27 Å", "move_over_0.5_Å": "6 O, 1 Zn, 1 Ga and 1 In", "bonds_broken": "1 In–O, 2 Ga–O and 1 Zn–O", "bonds_made": "2 Ga–O"}, "atoms_within_3.5_Å_xyz": "Zn 1.35 -0.26 0.77; Ga -0.19 1.71 0.56; O -1.25 -1.68 0.43; In -1.55 -1.31 -1.51; Zn -1.53 -0.64 2.02; O -1.50 1.31 1.84; O -1.21 2.22 -0.99; In 0.16 1.78 -2.53; O 2.42 -1.86 0.58; O 1.82 0.93 2.40; O 0.77 -2.31 -2.05; O -0.96 -0.08 -3.04; O 0.00 -1.20 3.06", "trapped_electrons'_Kohn–Sham_level_eV": {"r²SCAN": -0.94, "HSE06": -1.55, "DD-PBE0": -2.63, "HISS": -2.05, "HSE06, relaxed": -1.62}, "formation_energy_eV": {"r²SCAN": 3.91, "HSE06": 3.7, "DD-PBE0": 3.83, "HISS": 4.14, "HSE06, relaxed": 3.69}, "a_lower_form_one_hop_away": {"hop": "the vacancy moves", "barrier_in_r²SCAN_eV": 0.66, "formation_energy_eV": {"r²SCAN": 3.6, "HSE06": 3.43, "DD-PBE0": 3.62, "HISS": 4.05, "HSE06, relaxed": 3.4}}}], "level_(+2/0)_from_the_conduction_edge_eV": {"r²SCAN": -0.26, "HSE06": -0.5, "DD-PBE0": -0.98, "HISS": -0.78, "HSE06, relaxed": -0.54}, "that_level_with_the_lower_forms_one_hop_away_eV": {"r²SCAN": -0.17, "HSE06": -0.38, "DD-PBE0": -0.81, "HISS": -0.5, "HSE06, relaxed": -0.43}, "stable_charge_at_the_conduction_edge,_before_any_hop": {"r²SCAN": "0", "HSE06": "0", "DD-PBE0": "0", "HISS": "0", "HSE06, relaxed": "0"}, "those_methods_agree_on_it": true, "levels_with_every_charge_at_the_chosen_site_eV": {"(+2/+1)": {"r²SCAN": -0.03, "HSE06": -0.24, "DD-PBE0": -0.75, "HISS": -0.57, "HSE06, relaxed": -0.28}, "(+1/0)": {"r²SCAN": -0.5, "HSE06": -0.76, "DD-PBE0": -1.21, "HISS": -0.99, "HSE06, relaxed": -0.79}}, "correlation_energy_U_there,_the_second_electron's_level_less_the_first's_eV": {"r²SCAN": -0.47, "HSE06": -0.51, "DD-PBE0": -0.46, "HISS": -0.42, "HSE06, relaxed": -0.51}, "notes": ["At charge +1, in r²SCAN, the highest filled level lies over the conduction edge or within 0.6 eV of it, so in a larger cell the band may take its electrons.", "At charge 0, r²SCAN's search found a way under 0.2 eV high on which it gives electrons to the conduction band."], "note_on_the_runs": "A run of rough relaxations has up to four, with the time of all and the steps of the longest.", "run_times": ["rough r²SCAN relaxations of a search, in our DFT code, 36 runs (167 to 168 atoms): 51 to 1,076 s each on 8 vCPUs (AMD EPYC, Intel Xeon).", "relaxations with a learned potential, and not DFT, 2 runs (167 atoms): 3 to 4 s each on one shared H100.", "r²SCAN relaxation and single point, in our DFT code, 4 runs (167 to 168 atoms): 217 to 643 s each on 8 vCPUs (AMD EPYC).", "single points in HSE06, DD-PBE0, HISS, with the search for lower states, in our DFT code, 4 runs (167 to 168 atoms): 37 to 127 s each on one H200.", "HSE06 relaxation and single point, in our DFT code, 2 runs (167 atoms): 24 to 34 s each on one H200.", "rough r²SCAN relaxations of a search, in our DFT code, 4 runs (167 atoms): 308 to 580 s each on 4 vCPUs (AMD EPYC, Intel Xeon).", "HSE06 relaxation and single point, in our DFT code, 2 runs (167 to 168 atoms): 22 to 65 s each on one H100.", "the molecule O₂ in each method, in our DFT code (2 atoms): 46 s on one H200.", "r²SCAN force constants by finite differences, in our DFT code (168 atoms): 298 s on 8 vCPUs (AMD EPYC).", "r²SCAN relaxation and single point, in our DFT code (168 atoms): 16 s on one H200.", "single points in r²SCAN, HSE06, DD-PBE0, HISS, with the search for lower states, in our DFT code (168 atoms): 133 s on one H200.", "single points in HSE06, with the search for lower states, in our DFT code (168 atoms): 43 s on one H200."]}